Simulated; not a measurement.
{"material": "amorphous Zr₇₆Cu₂₄", "family": "amorphous metals", "design": {"base": "Zr", "second": "Cu", "second_percent": 24, "third": null, "third_percent": 0, "fourth": null, "fourth_percent": 0}, "nominal_atomic_percent": {"Cu": 24.0, "Zr": 76.0}, "method": "One cell of this glass, which learned potentials quenched from the melt and DFT then relaxed. One cell's values scatter about the glass's. So fast a quench leaves more disorder than a real glass has, and the composition may really crystallise or unmix. VASP then calculated the cells in r²SCAN at one k-point, without spin. A cell counts as relaxed if no force is over 0.15 eV/Å. For the moduli, our DFT code relaxed the atoms of this cell further, to a tolerance of 0.01 eV/Å, in r²SCAN at one k-point, at VASP's volume and with spin treated as in VASP. Atoms moved by up to 0.48 Å, so the moduli are of a slightly different structure from the other values'. Our DFT code then relaxed the atoms again under each of six strains, at ±1%. A cell gives no moduli if an atom then moves by over 0.15 Å. One k-point is coarse for a metal, so a finer mesh could move the moduli either way. The moduli are Voigt's averages, an upper bound. Neighbours are counted within the mean of their solid-angle shells, and their means are over the atoms. The mean bond length averages each kind of bond's median. The formation energy is from the elements' crystals and molecules, whose runs had their own cutoff and k-meshes, with no correction.", "check_against_measurements": {"summary": "Against measurements on amorphous metals, this method's mean error, and its root-mean-square error in a change, were: density 3% high and 9% (31 cases); Young's modulus 9% low and 17% (58 cases, and 2 with no value). Over amorphous materials of all sorts, they were 1% high and 2% for 50 bond lengths, and 1% high and 13% for 53 coordination numbers. No formation energy or thermal conductivity was compared. Magnetisations were compared almost only for alloys rich in Fe, Co and Ni. The spins start parallel, so a dilute alloy can keep a moment here and really be no ferromagnet, as Co₄₅Y₅₅ did, with 0.12 T. Moduli for which DFT relaxed the atoms under strain, as here, weren't compared with measurements. In those that were, a learned potential proposed how the atoms shift, which relaxes them less fully, and so gives stiffer values. So this record's method is probably further below measured moduli, on average, than that comparison shows.", "properties": {"density": {"bar": "missed, with an error in a change of 9%, against a bar of 5.5% and 80% for predicting no change", "least_change_taken_as_resolved": "10%"}, "Young's modulus": {"bar": "unchecked", "least_change_taken_as_resolved": "22%"}}}, "atoms_in_the_cell": {"Cu": 24, "Zr": 76}, "density_g_per_cm3": 6.859, "youngs_modulus_gpa": 51.421, "mean_coordination": 12.4, "mean_bond_length_angstrom": 3.075, "formation_energy_ev_per_atom": 0.032, "bulk_modulus_gpa": 100.293, "shear_modulus_gpa": 18.176, "failures": [], "structure_from_the_learned_potential": {"cubic_cell_side_angstrom": 12.708, "positions_angstrom": {"Cu": [[7.02, 8.657, 8.835], [8.7, 6.893, 9.612], [7.84, 12.196, 4.859], [10.621, 5.369, 10.37], [3.085, 4.094, 9.529], [11.355, 11.383, 1.89], [4.136, 7.387, 0.205], [1.667, 12.075, 5.277], [5.402, 1.114, 10.944], [2.121, 3.769, 5.229], [10.421, 11.0, 7.15], [6.716, 2.501, 8.221], [0.402, 11.235, 11.126], [9.178, 3.417, 6.448], [10.947, 10.035, 10.89], [4.069, 0.157, 0.493], [1.738, 7.436, 12.194], [11.679, 6.119, 3.206], [3.218, 7.586, 7.388], [11.016, 1.08, 1.694], [12.374, 10.714, 8.819], [3.678, 5.78, 2.4], [5.129, 10.745, 1.229], [9.604, 9.935, 0.561]], "Zr": [[10.127, 12.313, 9.412], [4.804, 3.713, 3.751], [8.421, 4.414, 8.943], [3.295, 6.676, 10.13], [6.574, 6.493, 3.75], [7.635, 3.716, 3.13], [8.196, 9.872, 10.884], [0.277, 1.108, 3.612], [4.587, 9.694, 8.423], [0.418, 2.821, 0.522], [8.429, 1.916, 0.91], [1.405, 7.468, 2.15], [5.584, 4.028, 10.552], [3.4, 11.935, 10.791], [1.58, 5.277, 7.439], [3.665, 6.198, 5.141], [9.633, 1.64, 4.261], [2.103, 11.81, 7.934], [12.506, 7.426, 10.459], [12.387, 9.38, 0.27], [5.101, 9.527, 11.363], [3.273, 1.414, 5.354], [12.039, 0.479, 6.755], [10.581, 8.284, 5.634], [10.543, 11.418, 4.52], [0.852, 10.32, 3.044], [0.986, 12.53, 0.695], [8.815, 0.811, 7.22], [0.623, 7.007, 5.117], [5.522, 6.378, 8.255], [4.269, 3.754, 7.201], [6.837, 12.164, 12.52], [2.028, 9.491, 10.112], [10.69, 2.869, 11.562], [0.005, 10.204, 6.08], [11.083, 2.741, 8.472], [12.101, 5.762, 0.384], [8.627, 11.767, 2.276], [8.312, 4.599, 12.073], [4.356, 1.192, 8.425], [0.674, 8.086, 7.857], [1.17, 4.59, 2.932], [5.975, 0.848, 2.794], [2.858, 9.54, 5.414], [5.43, 2.597, 0.539], [2.715, 4.864, 0.057], [5.612, 8.545, 5.789], [10.946, 8.628, 2.625], [9.811, 7.505, 11.958], [11.122, 5.87, 7.674], [6.693, 11.978, 9.171], [8.206, 7.143, 6.85], [5.941, 5.509, 1.043], [10.269, 8.789, 8.651], [0.231, 0.946, 10.104], [6.537, 6.955, 11.132], [7.086, 8.764, 1.029], [9.649, 5.464, 4.729], [6.755, 4.688, 6.08], [1.456, 2.358, 7.767], [10.786, 3.649, 2.374], [12.021, 3.537, 5.493], [5.012, 11.705, 6.294], [8.073, 1.746, 10.579], [2.821, 2.186, 2.002], [8.945, 6.286, 1.87], [4.259, 8.375, 2.836], [7.889, 10.3, 6.818], [2.696, 9.899, 0.512], [8.327, 8.936, 3.939], [2.83, 2.141, 11.346], [6.034, 10.684, 3.682], [3.258, 11.973, 2.978], [10.299, 12.4, 12.288], [6.435, 1.655, 5.67], [0.514, 4.268, 10.359]]}}, "structure_relaxed_by_dft": {"cubic_cell_side_angstrom": 12.698, "positions_angstrom": {"Cu": [[7.045, 8.737, 8.86], [8.651, 6.822, 9.557], [7.916, 12.219, 4.889], [10.595, 5.283, 10.335], [3.055, 4.027, 9.596], [11.388, 11.166, 1.824], [4.182, 7.392, 0.244], [1.608, 12.123, 5.201], [5.32, 1.049, 10.893], [2.126, 3.901, 5.443], [10.385, 11.06, 7.05], [6.615, 2.302, 8.337], [0.463, 11.166, 11.113], [9.146, 3.631, 6.394], [10.974, 10.044, 10.879], [4.048, 0.002, 0.393], [1.75, 7.345, 12.127], [11.755, 5.959, 3.132], [3.23, 7.524, 7.425], [11.014, 0.899, 1.916], [12.357, 10.729, 8.783], [3.772, 5.95, 2.411], [5.089, 10.701, 1.289], [9.562, 9.837, 0.662]], "Zr": [[10.112, 12.303, 9.414], [4.77, 3.701, 3.635], [8.245, 4.365, 8.823], [3.366, 6.63, 10.178], [6.569, 6.61, 3.573], [7.588, 3.743, 3.069], [8.172, 9.899, 10.968], [0.445, 1.343, 3.637], [4.601, 9.78, 8.386], [0.45, 2.905, 0.69], [8.46, 1.924, 0.927], [1.398, 7.333, 2.056], [5.584, 3.951, 10.505], [3.299, 11.916, 10.643], [1.549, 5.331, 7.601], [3.762, 6.141, 5.191], [9.487, 1.786, 4.39], [2.046, 11.795, 7.853], [12.541, 7.392, 10.358], [12.384, 9.205, 0.254], [5.133, 9.605, 11.321], [3.256, 1.513, 5.354], [12.05, 0.527, 6.763], [10.618, 8.342, 5.707], [10.702, 11.617, 4.369], [0.971, 10.09, 2.973], [0.875, 12.514, 0.702], [8.859, 0.889, 7.265], [0.663, 6.98, 5.051], [5.586, 6.406, 8.304], [4.371, 3.818, 7.288], [6.808, 12.156, 12.577], [2.06, 9.4, 10.016], [10.761, 2.736, 11.651], [0.006, 10.255, 6.0], [11.064, 2.856, 8.464], [11.991, 5.751, 0.32], [8.681, 11.842, 2.3], [8.356, 4.564, 11.956], [4.18, 1.21, 8.404], [0.593, 8.146, 7.748], [1.36, 4.505, 3.081], [5.941, 0.806, 2.848], [2.861, 9.525, 5.586], [5.492, 2.487, 0.476], [2.83, 4.783, 0.065], [5.651, 8.502, 5.738], [10.974, 8.516, 2.681], [9.801, 7.517, 11.845], [11.05, 5.942, 7.704], [6.712, 12.036, 9.202], [8.162, 7.163, 6.812], [5.931, 5.361, 0.945], [10.153, 8.869, 8.664], [0.151, 0.968, 10.096], [6.528, 6.935, 11.171], [7.022, 8.786, 1.053], [9.64, 5.588, 4.608], [6.672, 4.769, 5.945], [1.38, 2.406, 7.77], [10.81, 3.537, 2.421], [11.982, 3.582, 5.504], [5.032, 11.752, 6.287], [8.109, 1.699, 10.624], [2.89, 2.06, 1.819], [8.926, 6.268, 1.702], [4.087, 8.538, 2.933], [7.834, 10.361, 6.835], [2.68, 9.895, 0.427], [8.378, 8.972, 3.976], [2.66, 2.038, 11.416], [6.096, 10.698, 3.709], [3.201, 11.913, 3.041], [10.226, 12.388, 12.335], [6.473, 1.681, 5.691], [0.516, 4.237, 10.445]]}}, "run_times": ["tight r²SCAN relaxation in our DFT code, 6 runs (100 atoms): 58 to 206 s each on 16 vCPUs (AMD EPYC, Intel Xeon).", "r²SCAN relaxations in our DFT code at a strain of each sign, 22 runs (100 atoms): 81 to 252 s each on 16 vCPUs (AMD EPYC, Intel Xeon)."]}